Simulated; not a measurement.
{"formula": "YScRh2", "space_group": "P4/mmm", "property": "orbital make-up of the electronic states", "method": {"name": "r²SCAN, with Löwdin's projections of the states", "program": "our DFT code", "known_error": "In our tests on 61 crystals, our DFT code and VASP agreed within 0.05 eV on a centre and 1 point on a share nine times in ten, but another choice of orbitals often changes a share by 10 to 60% of itself, and typically moves a centre by 0.1 eV, or by 0.3 for an early metal's d and 0.7 for a metal's p."}, "notes": ["Our DFT code projects the states on free atoms' orbitals, made orthogonal by Löwdin's method, and our own script averages over energy, so counts and shares are approximate.", "A shell's centre is the mean energy of the middle 80% of its filled states, over all its element's atoms, and its marks are the means around their 10% and 90% points. Its count includes its share of the bonds, so a formally empty shell has one too.", "Energies are from the Fermi level, and states are counted down to −12 eV, or −17 for Y 4d and Sc 3d. A shell may have gaps between its marks, so its centre is a mean and needn't be a level. Weight in a distant band can pull a mark far out, and the centre too.", "Densities of states are of both spins, and are converged to about 5%, except beside narrow peaks and in dips. Those at the Fermi level are averaged over about 0.1 eV, so beside a steep edge they take in its tail.", "The rest of the states lies in shells that aren't named, such as most elements' outer s, or in no orbital, as between the atoms. Most metals' empty p shells aren't projected on, so their neighbours' counts and shares take in part of that weight.", "The d shells of Y and Sc are wide enough to take in part of the neighbours' states, so their weight in the filled states and at the Fermi level can be too high."], "values": {"filled_shells": {"Y 4d": {"electrons_per_atom": 2.1, "centre_eV": -2.8, "lower_mark_eV": -4.1, "upper_mark_eV": -0.8}, "Sc 3d": {"electrons_per_atom": 1.7, "centre_eV": -2.46, "lower_mark_eV": -3.9, "upper_mark_eV": -0.7}, "Rh 4d": {"electrons_per_atom": 8.4, "centre_eV": -2.69, "lower_mark_eV": -3.8, "upper_mark_eV": -1.6}}, "states_at_the_fermi_level_per_eV_per_atom": 0.35, "mean_states_per_eV_per_atom_in_ranges_from_the_fermi_level": {"−1.5 to 0 eV": 0.43, "−0.3 to 0 eV": 0.3, "0 to 0.3 eV": 0.42, "0 to 1.5 eV": 0.76}, "shares_at_the_fermi_level_percent": {"Rh 4d": 45, "Sc 3d": 19, "Y 4d": 17, "the rest": 19}, "states_at_the_fermi_level_per_eV_per_atom_of_its_element": {"Y 4d": 0.23, "Sc 3d": 0.26, "Rh 4d": 0.31}}, "structure": {"cell": {"a": 4.682, "c": 3.33}, "sites": [["Y", "1a", 0, 0, 0], ["Sc", "1c", 0.5, 0.5, 0], ["Rh", "2e", 0, 0.5, 0.5]], "relaxed_in": "r²SCAN", "starting_structure": "a calculated one from the Alexandria database"}, "ground_state": {"method": "r²SCAN", "program": "our DFT code", "energy_above_hull_meV_per_atom": 45, "magnetic_order": "none"}, "notes_on_the_results": {"notes": ["Within 1.5 eV of the Fermi level the density of states, per eV and atom and averaged over about 0.1 eV, is highest (1.13) at +1.40 eV. Within 1.5 eV of the Fermi level it is lowest (0.30) at −0.25 eV."]}, "run_times": {"this_property": ["Our DFT code, r²SCAN single point with density of states (4 atoms, 704 k-points, 3,920-point k-mesh for the density of states): 37 s on 4 vCPUs (Intel Xeon)."]}}